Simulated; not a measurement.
{"material": "amorphous Mg₂Nb₂O₇ on GaN", "family": "amorphous insulators on GaN and silicon carbide", "design": {"channel": "GaN", "host": "Mg", "guest": "Nb", "share": 0.5, "nitrogen": 0}, "what": "one periodic stack of amorphous Mg₂Nb₂O₇ and GaN(0001), with two interfaces", "formula": "Ga120Mg20Nb20H18N120O79", "method": "Quenched from the melt with the learned potential PET-MAD, and partly relaxed in r²SCAN with the channel's inner planes held. The barriers use this stack's line-up, HSE06 edges for the channel, and dielectric-dependent PBE0 edges for the vibrating glass. The channel is two mirrored halves, whose backs are capped with hydrogen and face each other across a gap.", "check_against_measurements": {"summary": "Barriers for holes were compared with 18 photoemission values from three groups, mostly of simple oxides on GaN. A change of insulator within one group's values was 0.63 eV off, against 1.03 eV for predicting no change, but among the metal oxides alone it was hardly better than predicting no change. Barriers for electrons failed the same check (1.6 eV off, no better than no change), and oxynitrides, the interface's own dipole and the other properties are unchecked.", "properties": {"barrier for holes": {"bar": "missed, with an error in a change of 0.63 eV, where 0.5 was allowed and predicting no change gives 1.03", "least_change_taken_as_resolved": "0.65 eV"}}, "failed": {"barrier for electrons": "an error in a change of 1.63 eV, against a bar of 0.50 and 1.60 for predicting no change"}}, "known_limit": "Against 12 measured cases on GaN and SiC, ten of this method's conduction edges were within about 0.8 eV, as often high as low. MgO's was about 3 eV too low, and that of an oxide of Al and Ti 1.5 eV too high. So a change in the barrier for electrons between insulators was no better than predicting none.", "caveats": ["By our own rule, a cell is partly crystallised if its cations' strongest Bragg peak is over half a perfect crystal's. Glassy ones have 0.15 to 0.4 of it, and some lie between.", "The hybrid's gaps of these glasses can miss those of real films by about 2 eV either way. Silica's is 9.9 eV against a measured 8.9 (Afanas'ev and Stesmans, 2000), and MgO's barriers on GaN are 2.3 eV for holes and 0.1 for electrons, against a measured 1.2 and 2.8 (Supardan and colleagues, 2019)."], "against_photoemission": "This very pair wasn't compared. In the check's MgO on GaN, the insulator's conduction edge over the channel's valence edge is 2.91 eV below one group's measured value, and the barrier for holes is 1.12 eV above one group's measured value. This design may miss by another amount.", "quench_ps": 13.8, "partly_crystallised": false, "strongest_bragg_peak_of_the_cations": 0.179, "barriers_ev": {"electrons": 1.168, "holes": 1.359}, "r2scan_gap_at_one_k_point_ev": 2.308, "largest_force_left_ev_angstrom": 0.076, "structure_from_learned_potential": {"lattice_angstrom": [[9.567, 5.524, 0.0], [-9.567, 5.524, 0.0], [0.0, 0.0, 47.425]], "sites_fractional": [["Ga", 0.9994, 0.499, 0.5873], ["Ga", 0.169, 0.8321, 0.5888], ["Ga", 1.0, 0.9979, 0.5922], ["Ga", 0.1635, 0.3326, 0.5921], ["Ga", 0.3359, 0.6677, 0.5914], ["Ga", 0.3309, 0.1608, 0.5923], ["Ga", 0.5016, 0.4949, 0.5921], ["Ga", 0.6696, 0.8329, 0.5945], ["Ga", 0.5072, 0.0021, 0.5918], ["Ga", 0.6685, 0.3328, 0.5914], ["Ga", 0.8376, 0.6638, 0.5916], ["Ga", 0.8356, 0.1699, 0.5923], ["N", 0.1693, 0.666, 0.5767], ["N", 0.3386, 0.9995, 0.5781], ["N", 0.1666, 0.1666, 0.5791], ["N", 0.3344, 0.4967, 0.579], ["N", 0.5052, 0.8347, 0.5785], ["N", 0.498, 0.328, 0.5785], ["N", 0.6673, 0.6642, 0.5791], ["N", 0.8351, 0.0017, 0.5797], ["N", 0.6701, 0.1675, 0.5777], ["N", 0.831, 0.4966, 0.5765], ["N", 0.001, 0.8336, 0.5775], ["N", 0.0006, 0.3312, 0.577], ["Ga", 0.1677, 0.667, 0.536], ["Ga", 0.335, 0.0007, 0.5368], ["Ga", 0.1666, 0.1667, 0.5374], ["Ga", 0.3336, 0.4994, 0.5374], ["Ga", 0.5014, 0.8338, 0.5374], ["Ga", 0.4997, 0.3327, 0.5372], ["Ga", 0.6666, 0.6667, 0.5377], ["Ga", 0.8332, 1.0, 0.5378], ["Ga", 0.6672, 0.1668, 0.5369], ["Ga", 0.8321, 0.4995, 0.5361], ["Ga", 0.9994, 0.8333, 0.5366], ["Ga", 0.9999, 0.3319, 0.5363], ["N", 0.0, 0.5, 0.5234], ["N", 0.1667, 0.8333, 0.5234], ["N", 0.0, 0.0, 0.5234], ["N", 0.1667, 0.3333, 0.5234], ["N", 0.3333, 0.6667, 0.5234], ["N", 0.3333, 0.1667, 0.5234], ["N", 0.5, 0.5, 0.5234], ["N", 0.6667, 0.8333, 0.5234], ["N", 0.5, 0.0, 0.5234], ["N", 0.6667, 0.3333, 0.5234], ["N", 0.8333, 0.6667, 0.5234], ["N", 0.8333, 0.1667, 0.5234], ["Ga", 0.0, 0.5, 0.4821], ["Ga", 0.1667, 0.8333, 0.4821], ["Ga", 0.0, 0.0, 0.4821], ["Ga", 0.1667, 0.3333, 0.4821], ["Ga", 0.3333, 0.6667, 0.4821], ["Ga", 0.3333, 0.1667, 0.4821], ["Ga", 0.5, 0.5, 0.4821], ["Ga", 0.6667, 0.8333, 0.4821], ["Ga", 0.5, 0.0, 0.4821], ["Ga", 0.6667, 0.3333, 0.4821], ["Ga", 0.8333, 0.6667, 0.4821], ["Ga", 0.8333, 0.1667, 0.4821], ["N", 0.1667, 0.6667, 0.4686], ["N", 0.3333, 1.0, 0.4686], ["N", 0.1667, 0.1667, 0.4686], ["N", 0.3333, 0.5, 0.4686], ["N", 0.5, 0.8333, 0.4686], ["N", 0.5, 0.3333, 0.4686], ["N", 0.6667, 0.6667, 0.4686], ["N", 0.8333, 1.0, 0.4686], ["N", 0.6667, 0.1667, 0.4686], ["N", 0.8333, 0.5, 0.4686], ["N", 0.0, 0.8333, 0.4686], ["N", 1.0, 0.3333, 0.4686], ["Ga", 0.1667, 0.6667, 0.4273], ["Ga", 0.3333, 1.0, 0.4273], ["Ga", 0.1667, 0.1667, 0.4273], ["Ga", 0.3333, 0.5, 0.4273], ["Ga", 0.5, 0.8333, 0.4273], ["Ga", 0.5, 0.3333, 0.4273], ["Ga", 0.6667, 0.6667, 0.4273], ["Ga", 0.8333, 1.0, 0.4273], ["Ga", 0.6667, 0.1667, 0.4273], ["Ga", 0.8333, 0.5, 0.4273], ["Ga", 0.0, 0.8333, 0.4273], ["Ga", 1.0, 0.3333, 0.4273], ["N", 0.0, 0.5, 0.4138], ["N", 0.1667, 0.8333, 0.4138], ["N", 0.0, 0.0, 0.4138], ["N", 0.1667, 0.3333, 0.4138], ["N", 0.3333, 0.6667, 0.4138], ["N", 0.3333, 0.1667, 0.4138], ["N", 0.5, 0.5, 0.4138], ["N", 0.6667, 0.8333, 0.4138], ["N", 0.5, 0.0, 0.4138], ["N", 0.6667, 0.3333, 0.4138], ["N", 0.8333, 0.6667, 0.4138], ["N", 0.8333, 0.1667, 0.4138], ["Ga", 0.0, 0.5, 0.3726], ["Ga", 0.1667, 0.8333, 0.3726], ["Ga", 0.0, 0.0, 0.3726], ["Ga", 0.1667, 0.3333, 0.3726], ["Ga", 0.3333, 0.6667, 0.3726], ["Ga", 0.3333, 0.1667, 0.3726], ["Ga", 0.5, 0.5, 0.3726], ["Ga", 0.6667, 0.8333, 0.3726], ["Ga", 0.5, 0.0, 0.3726], ["Ga", 0.6667, 0.3333, 0.3726], ["Ga", 0.8333, 0.6667, 0.3726], ["Ga", 0.8333, 0.1667, 0.3726], ["N", 0.1667, 0.6667, 0.3591], ["N", 0.3333, 1.0, 0.3591], ["N", 0.1667, 0.1667, 0.3591], ["N", 0.3333, 0.5, 0.3591], ["N", 0.5, 0.8333, 0.3591], ["N", 0.5, 0.3333, 0.3591], ["N", 0.6667, 0.6667, 0.3591], ["N", 0.8333, 1.0, 0.3591], ["N", 0.6667, 0.1667, 0.3591], ["N", 0.8333, 0.5, 0.3591], ["N", 0.0, 0.8333, 0.3591], ["N", 1.0, 0.3333, 0.3591], ["H", 0.3333, 1.0, 0.3376], ["H", 0.1667, 0.1667, 0.3376], ["H", 0.3333, 0.5, 0.3376], ["H", 0.5, 0.8333, 0.3376], ["H", 0.6667, 0.6667, 0.3376], ["H", 0.6667, 0.1667, 0.3376], ["H", 0.8333, 0.5, 0.3376], ["H", 0.0, 0.8333, 0.3376], ["H", 1.0, 0.3333, 0.3376], ["Ga", 0.9998, 0.4969, 0.0007], ["Ga", 0.1651, 0.8276, 0.9952], ["Ga", 0.9969, 0.9952, 0.9992], ["Ga", 0.1685, 0.3336, 0.0021], ["Ga", 0.3328, 0.6695, 0.9969], ["Ga", 0.3336, 0.1654, 0.0063], ["Ga", 0.5064, 0.5082, 0.9973], ["Ga", 0.6671, 0.8363, 0.0003], ["Ga", 0.5048, 0.0034, 0.0007], ["Ga", 0.673, 0.3356, 0.9997], ["Ga", 0.8395, 0.6689, 0.0013], ["Ga", 0.8367, 0.1674, 0.0009], ["N", 0.1675, 0.6655, 0.0124], ["N", 0.3325, 0.9971, 0.0124], ["N", 0.1665, 0.1642, 0.014], ["N", 0.3384, 0.5045, 0.0117], ["N", 0.4969, 0.8322, 0.0136], ["N", 0.5022, 0.3368, 0.0115], ["N", 0.6711, 0.6698, 0.013], ["N", 0.8336, 0.0005, 0.0143], ["N", 0.6699, 0.1695, 0.0141], ["N", 0.8344, 0.4999, 0.0146], ["N", 0.0063, 0.8339, 0.0136], ["N", 0.002, 0.3327, 0.015], ["Ga", 0.1674, 0.6671, 0.0537], ["Ga", 0.3322, 0.9968, 0.0547], ["Ga", 0.1646, 0.1656, 0.0555], ["Ga", 0.3349, 0.5022, 0.0538], ["Ga", 0.4992, 0.8324, 0.0544], ["Ga", 0.5023, 0.336, 0.0547], ["Ga", 0.6678, 0.6676, 0.0543], ["Ga", 0.8332, 0.9999, 0.0548], ["Ga", 0.6676, 0.1671, 0.0549], ["Ga", 0.834, 0.5002, 0.0551], ["Ga", 0.0017, 0.8336, 0.0542], ["Ga", 0.9997, 0.3334, 0.0554], ["N", 0.0, 0.5, 0.0683], ["N", 0.1667, 0.8333, 0.0683], ["N", 0.0, 0.0, 0.0683], ["N", 0.1667, 0.3333, 0.0683], ["N", 0.3333, 0.6667, 0.0683], ["N", 0.3333, 0.1667, 0.0683], ["N", 0.5, 0.5, 0.0683], ["N", 0.6667, 0.8333, 0.0683], ["N", 0.5, 0.0, 0.0683], ["N", 0.6667, 0.3333, 0.0683], ["N", 0.8333, 0.6667, 0.0683], ["N", 0.8333, 0.1667, 0.0683], ["Ga", 0.0, 0.5, 0.1095], ["Ga", 0.1667, 0.8333, 0.1095], ["Ga", 0.0, 0.0, 0.1095], ["Ga", 0.1667, 0.3333, 0.1095], ["Ga", 0.3333, 0.6667, 0.1095], ["Ga", 0.3333, 0.1667, 0.1095], ["Ga", 0.5, 0.5, 0.1095], ["Ga", 0.6667, 0.8333, 0.1095], ["Ga", 0.5, 0.0, 0.1095], ["Ga", 0.6667, 0.3333, 0.1095], ["Ga", 0.8333, 0.6667, 0.1095], ["Ga", 0.8333, 0.1667, 0.1095], ["N", 0.1667, 0.6667, 0.123], ["N", 0.3333, 1.0, 0.123], ["N", 0.1667, 0.1667, 0.123], ["N", 0.3333, 0.5, 0.123], ["N", 0.5, 0.8333, 0.123], ["N", 0.5, 0.3333, 0.123], ["N", 0.6667, 0.6667, 0.123], ["N", 0.8333, 1.0, 0.123], ["N", 0.6667, 0.1667, 0.123], ["N", 0.8333, 0.5, 0.123], ["N", 0.0, 0.8333, 0.123], ["N", 1.0, 0.3333, 0.123], ["Ga", 0.1667, 0.6667, 0.1643], ["Ga", 0.3333, 1.0, 0.1643], ["Ga", 0.1667, 0.1667, 0.1643], ["Ga", 0.3333, 0.5, 0.1643], ["Ga", 0.5, 0.8333, 0.1643], ["Ga", 0.5, 0.3333, 0.1643], ["Ga", 0.6667, 0.6667, 0.1643], ["Ga", 0.8333, 1.0, 0.1643], ["Ga", 0.6667, 0.1667, 0.1643], ["Ga", 0.8333, 0.5, 0.1643], ["Ga", 0.0, 0.8333, 0.1643], ["Ga", 1.0, 0.3333, 0.1643], ["N", 0.0, 0.5, 0.1778], ["N", 0.1667, 0.8333, 0.1778], ["N", 0.0, 0.0, 0.1778], ["N", 0.1667, 0.3333, 0.1778], ["N", 0.3333, 0.6667, 0.1778], ["N", 0.3333, 0.1667, 0.1778], ["N", 0.5, 0.5, 0.1778], ["N", 0.6667, 0.8333, 0.1778], ["N", 0.5, 0.0, 0.1778], ["N", 0.6667, 0.3333, 0.1778], ["N", 0.8333, 0.6667, 0.1778], ["N", 0.8333, 0.1667, 0.1778], ["Ga", 0.0, 0.5, 0.2191], ["Ga", 0.1667, 0.8333, 0.2191], ["Ga", 0.0, 0.0, 0.2191], ["Ga", 0.1667, 0.3333, 0.2191], ["Ga", 0.3333, 0.6667, 0.2191], ["Ga", 0.3333, 0.1667, 0.2191], ["Ga", 0.5, 0.5, 0.2191], ["Ga", 0.6667, 0.8333, 0.2191], ["Ga", 0.5, 0.0, 0.2191], ["Ga", 0.6667, 0.3333, 0.2191], ["Ga", 0.8333, 0.6667, 0.2191], ["Ga", 0.8333, 0.1667, 0.2191], ["N", 0.1667, 0.6667, 0.2326], ["N", 0.3333, 1.0, 0.2326], ["N", 0.1667, 0.1667, 0.2326], ["N", 0.3333, 0.5, 0.2326], ["N", 0.5, 0.8333, 0.2326], ["N", 0.5, 0.3333, 0.2326], ["N", 0.6667, 0.6667, 0.2326], ["N", 0.8333, 1.0, 0.2326], ["N", 0.6667, 0.1667, 0.2326], ["N", 0.8333, 0.5, 0.2326], ["N", 0.0, 0.8333, 0.2326], ["N", 1.0, 0.3333, 0.2326], ["H", 0.3333, 1.0, 0.2541], ["H", 0.1667, 0.1667, 0.2541], ["H", 0.3333, 0.5, 0.2541], ["H", 0.5, 0.8333, 0.2541], ["H", 0.6667, 0.6667, 0.2541], ["H", 0.6667, 0.1667, 0.2541], ["H", 0.8333, 0.5, 0.2541], ["H", 0.0, 0.8333, 0.2541], ["H", 1.0, 0.3333, 0.2541], ["O", 0.0268, 0.8073, 0.6742], ["O", 0.6986, 0.3455, 0.9611], ["O", 0.0174, 0.6684, 0.7789], ["Nb", 0.4105, 0.449, 0.8045], ["Mg", 0.7001, 0.5752, 0.8409], ["Nb", 0.2065, 0.68, 0.923], ["O", 0.9865, 0.3714, 0.8547], ["O", 0.5196, 0.7763, 0.6796], ["Nb", 0.337, 0.0138, 0.7046], ["O", 0.3272, 0.9048, 0.6751], ["O", 0.6191, 0.7884, 0.7336], ["O", 0.8417, 0.7042, 0.8092], ["Mg", 0.1422, 0.3616, 0.8413], ["Mg", 0.8903, 0.7804, 0.704], ["O", 0.1819, 0.2391, 0.8669], ["O", 0.5195, 0.8497, 0.8534], ["O", 0.5433, 0.0124, 0.6312], ["Nb", 0.9539, 0.9083, 0.8131], ["O", 0.5454, 0.4692, 0.7185], ["O", 0.1497, 0.3116, 0.9641], ["O", 0.8144, 0.949, 0.8047], ["O", 0.6805, 0.4855, 0.7717], ["O", 0.0651, 0.5153, 0.7304], ["O", 0.7025, 0.6922, 0.6851], ["Mg", 0.8761, 0.4487, 0.7121], ["O", 0.8338, 0.3474, 0.6753], ["O", 0.7051, 0.5061, 0.916], ["Mg", 0.0114, 0.659, 0.6475], ["Mg", 0.7628, 0.9321, 0.7628], ["Mg", 0.6706, 0.1243, 0.7197], ["O", 0.4995, 0.4779, 0.6325], ["O", 0.691, 0.8232, 0.6322], ["O", 0.3654, 0.625, 0.7286], ["Nb", 0.8464, 0.5057, 0.9382], ["O", 0.339, 0.7021, 0.9575], ["O", 0.8483, 0.173, 0.9618], ["Mg", 0.0075, 0.8414, 0.9389], ["Nb", 0.8338, 0.3591, 0.872], ["Mg", 0.8318, 0.9821, 0.9391], ["O", 0.2116, 0.3311, 0.8041], ["O", 0.0166, 0.6389, 0.9163], ["O", 0.8456, 0.3434, 0.9149], ["Nb", 0.8422, 0.6551, 0.7682], ["Nb", 0.5153, 0.8796, 0.9375], ["Mg", 0.7288, 0.9023, 0.6702], ["O", 0.9059, 0.9665, 0.6952], ["O", 0.8431, 0.6444, 0.6295], ["O", 0.4835, 0.9593, 0.7273], ["O", 0.1009, 0.0075, 0.7902], ["O", 0.5276, 0.1774, 0.6796], ["O", 0.0617, 0.9673, 0.906], ["O", 0.0465, 0.2946, 0.6906], ["O", 0.4105, 0.3341, 0.773], ["Nb", 0.6678, 0.1734, 0.6556], ["Nb", 0.026, 0.0688, 0.8813], ["O", 0.6454, 0.8542, 0.9625], ["O", 0.5785, 0.896, 0.7802], ["Nb", 0.6146, 0.6182, 0.9237], ["O", 0.412, 0.163, 0.7343], ["O", 0.1124, 0.1702, 0.7384], ["O", 0.71, 0.068, 0.6819], ["O", 0.5287, 0.0287, 0.9623], ["Nb", 0.006, 0.3808, 0.6533], ["Nb", 0.025, 0.3168, 0.9394], ["O", 0.535, 0.5424, 0.9589], ["Mg", 0.6085, 0.8147, 0.8178], ["Nb", 0.9744, 0.135, 0.714], ["Nb", 0.1217, 0.6892, 0.7465], ["Mg", 0.4786, 0.2929, 0.649], ["O", 0.8472, 0.0182, 0.8711], ["O", 0.9884, 0.1684, 0.9156], ["O", 0.6214, 0.6948, 0.8498], ["O", 0.1069, 0.5471, 0.6736], ["O", 0.781, 0.7807, 0.9233], ["Nb", 0.4552, 0.6733, 0.8705], ["Nb", 0.4688, 0.8101, 0.7491], ["O", 0.3386, 0.513, 0.8459], ["O", 0.4867, 0.5172, 0.8924], ["O", 0.8617, 0.6457, 0.963], ["O", 0.2832, 0.7376, 0.7665], ["Mg", 0.199, 0.4915, 0.7049], ["O", 0.9851, 0.4671, 0.9622], ["O", 0.9688, 0.9653, 0.9625], ["O", 0.8249, 0.1035, 0.7381], ["O", 0.1531, 0.482, 0.9223], ["O", 0.6992, 0.3124, 0.7315], ["O", 0.6433, 0.3039, 0.6301], ["O", 0.2301, 0.0791, 0.6864], ["O", 0.1917, 0.8621, 0.7269], ["Mg", 0.6699, 0.012, 0.8743], ["O", 0.7967, 0.4907, 0.8582], ["O", 0.6859, 0.1891, 0.8648], ["O", 0.362, 0.8688, 0.9179], ["O", 0.1665, 0.8302, 0.6279], ["O", 0.0247, 0.9957, 0.6314], ["Mg", 0.4218, 0.8312, 0.6518], ["O", 0.0298, 0.9539, 0.8482], ["Nb", 0.1487, 0.9643, 0.6514], ["Mg", 0.3391, 0.5032, 0.6439], ["Mg", 0.2048, 0.1924, 0.7741], ["O", 0.2799, 0.663, 0.8873], ["O", 0.843, 0.2075, 0.6315], ["Mg", 0.6954, 0.1847, 0.9412], ["O", 0.6683, 0.0223, 0.9168], ["O", 0.9046, 0.6323, 0.729], ["O", 0.4996, 0.6308, 0.7943], ["O", 0.1565, 0.8118, 0.9572], ["O", 0.1474, 0.3558, 0.6318], ["O", 0.505, 0.4091, 0.8324], ["O", 0.3449, 0.6676, 0.6292], ["Mg", 0.6861, 0.6499, 0.6439], ["Mg", 0.3812, 0.3698, 0.8663], ["O", 0.5277, 0.7409, 0.9105], ["Nb", 0.5506, 0.3469, 0.7426], ["Nb", 0.5181, 0.6395, 0.7021], ["O", 0.316, 0.1359, 0.6315], ["O", 0.3587, 0.4918, 0.6841], ["O", 0.853, 0.8163, 0.7554], ["O", 0.9917, 0.4974, 0.6259]]}, "structure_after_r2scan": {"lattice_angstrom": [[9.567, 5.524, 0.0], [-9.567, 5.524, 0.0], [0.0, 0.0, 47.425]], "sites_fractional": [["Ga", 0.9969, 0.499, 0.5873], ["Ga", 0.166, 0.8316, 0.5894], ["Ga", 0.9975, 0.9976, 0.5919], ["Ga", 0.1602, 0.3326, 0.5923], ["Ga", 0.3336, 0.6689, 0.5912], ["Ga", 0.3279, 0.1603, 0.5923], ["Ga", 0.4981, 0.495, 0.5922], ["Ga", 0.6673, 0.8332, 0.5944], ["Ga", 0.5048, 0.0019, 0.5924], ["Ga", 0.6651, 0.3325, 0.5912], ["Ga", 0.8336, 0.6629, 0.5919], ["Ga", 0.8325, 0.1702, 0.5927], ["N", 0.1665, 0.6663, 0.5767], ["N", 0.336, 0.999, 0.5783], ["N", 0.1642, 0.1672, 0.579], ["N", 0.3313, 0.4971, 0.5791], ["N", 0.5034, 0.8355, 0.5785], ["N", 0.495, 0.3283, 0.5785], ["N", 0.6644, 0.6641, 0.5791], ["N", 0.833, 0.0023, 0.5797], ["N", 0.6673, 0.1672, 0.5779], ["N", 0.8283, 0.4965, 0.5765], ["N", 0.9983, 0.8327, 0.5776], ["N", 0.9977, 0.331, 0.5771], ["Ga", 0.1675, 0.6671, 0.5361], ["Ga", 0.3347, 0.0005, 0.537], ["Ga", 0.1664, 0.167, 0.5374], ["Ga", 0.3332, 0.4994, 0.5375], ["Ga", 0.5013, 0.8342, 0.5375], ["Ga", 0.4992, 0.3328, 0.5372], ["Ga", 0.6663, 0.6667, 0.5378], ["Ga", 0.8328, 0.0002, 0.5379], ["Ga", 0.6669, 0.1667, 0.537], ["Ga", 0.8317, 0.4997, 0.5362], ["Ga", 0.9991, 0.8331, 0.5368], ["Ga", 0.9996, 0.332, 0.5364], ["N", 0.0, 0.5, 0.5234], ["N", 0.1667, 0.8333, 0.5234], ["N", 0.0, 0.0, 0.5234], ["N", 0.1667, 0.3333, 0.5234], ["N", 0.3333, 0.6667, 0.5234], ["N", 0.3333, 0.1667, 0.5234], ["N", 0.5, 0.5, 0.5234], ["N", 0.6667, 0.8333, 0.5234], ["N", 0.5, 0.0, 0.5234], ["N", 0.6667, 0.3333, 0.5234], ["N", 0.8333, 0.6667, 0.5234], ["N", 0.8333, 0.1667, 0.5234], ["Ga", 0.0, 0.5, 0.4821], ["Ga", 0.1667, 0.8333, 0.4821], ["Ga", 0.0, 0.0, 0.4821], ["Ga", 0.1667, 0.3333, 0.4821], ["Ga", 0.3333, 0.6667, 0.4821], ["Ga", 0.3333, 0.1667, 0.4821], ["Ga", 0.5, 0.5, 0.4821], ["Ga", 0.6667, 0.8333, 0.4821], ["Ga", 0.5, 0.0, 0.4821], ["Ga", 0.6667, 0.3333, 0.4821], ["Ga", 0.8333, 0.6667, 0.4821], ["Ga", 0.8333, 0.1667, 0.4821], ["N", 0.1667, 0.6667, 0.4686], ["N", 0.3333, 1.0, 0.4686], ["N", 0.1667, 0.1667, 0.4686], ["N", 0.3333, 0.5, 0.4686], ["N", 0.5, 0.8333, 0.4686], ["N", 0.5, 0.3333, 0.4686], ["N", 0.6667, 0.6667, 0.4686], ["N", 0.8333, 1.0, 0.4686], ["N", 0.6667, 0.1667, 0.4686], ["N", 0.8333, 0.5, 0.4686], ["N", 0.0, 0.8333, 0.4686], ["N", 1.0, 0.3333, 0.4686], ["Ga", 0.1667, 0.6667, 0.4273], ["Ga", 0.3333, 1.0, 0.4273], ["Ga", 0.1667, 0.1667, 0.4273], ["Ga", 0.3333, 0.5, 0.4273], ["Ga", 0.5, 0.8333, 0.4273], ["Ga", 0.5, 0.3333, 0.4273], ["Ga", 0.6667, 0.6667, 0.4273], ["Ga", 0.8333, 1.0, 0.4273], ["Ga", 0.6667, 0.1667, 0.4273], ["Ga", 0.8333, 0.5, 0.4273], ["Ga", 0.0, 0.8333, 0.4273], ["Ga", 1.0, 0.3333, 0.4273], ["N", 0.0, 0.5, 0.4138], ["N", 0.1667, 0.8333, 0.4138], ["N", 0.0, 0.0, 0.4138], ["N", 0.1667, 0.3333, 0.4138], ["N", 0.3333, 0.6667, 0.4138], ["N", 0.3333, 0.1667, 0.4138], ["N", 0.5, 0.5, 0.4138], ["N", 0.6667, 0.8333, 0.4138], ["N", 0.5, 0.0, 0.4138], ["N", 0.6667, 0.3333, 0.4138], ["N", 0.8333, 0.6667, 0.4138], ["N", 0.8333, 0.1667, 0.4138], ["Ga", 0.0, 0.5, 0.3726], ["Ga", 0.1667, 0.8333, 0.3726], ["Ga", 0.0, 0.0, 0.3726], ["Ga", 0.1667, 0.3333, 0.3726], ["Ga", 0.3333, 0.6667, 0.3726], ["Ga", 0.3333, 0.1667, 0.3726], ["Ga", 0.5, 0.5, 0.3726], ["Ga", 0.6667, 0.8333, 0.3726], ["Ga", 0.5, 0.0, 0.3726], ["Ga", 0.6667, 0.3333, 0.3726], ["Ga", 0.8333, 0.6667, 0.3726], ["Ga", 0.8333, 0.1667, 0.3726], ["N", 0.1667, 0.6667, 0.3591], ["N", 0.3333, 1.0, 0.3591], ["N", 0.1667, 0.1667, 0.3591], ["N", 0.3333, 0.5, 0.3591], ["N", 0.5, 0.8333, 0.3591], ["N", 0.5, 0.3333, 0.3591], ["N", 0.6667, 0.6667, 0.3591], ["N", 0.8333, 1.0, 0.3591], ["N", 0.6667, 0.1667, 0.3591], ["N", 0.8333, 0.5, 0.3591], ["N", 0.0, 0.8333, 0.3591], ["N", 1.0, 0.3333, 0.3591], ["H", 0.3333, 1.0, 0.3376], ["H", 0.1667, 0.1667, 0.3376], ["H", 0.3333, 0.5, 0.3376], ["H", 0.5, 0.8333, 0.3376], ["H", 0.6667, 0.6667, 0.3376], ["H", 0.6667, 0.1667, 0.3376], ["H", 0.8333, 0.5, 0.3376], ["H", 0.0, 0.8333, 0.3376], ["H", 1.0, 0.3333, 0.3376], ["Ga", 0.9992, 0.4982, 0.0005], ["Ga", 0.1636, 0.8273, 0.9956], ["Ga", 0.9959, 0.9954, 0.9989], ["Ga", 0.1679, 0.3346, 0.0018], ["Ga", 0.3322, 0.6698, 0.9976], ["Ga", 0.3331, 0.1664, 0.0062], ["Ga", 0.5051, 0.5086, 0.9974], ["Ga", 0.6662, 0.8371, 0.0002], ["Ga", 0.504, 0.0042, 0.0011], ["Ga", 0.6721, 0.3363, 0.0001], ["Ga", 0.8381, 0.6692, 0.0013], ["Ga", 0.8363, 0.1685, 0.0009], ["N", 0.1669, 0.6661, 0.0127], ["N", 0.3313, 0.9975, 0.0124], ["N", 0.1655, 0.1649, 0.0136], ["N", 0.3375, 0.5047, 0.012], ["N", 0.4968, 0.8333, 0.0137], ["N", 0.5017, 0.3376, 0.0118], ["N", 0.67, 0.6706, 0.013], ["N", 0.8332, 0.0013, 0.0141], ["N", 0.6697, 0.1704, 0.0143], ["N", 0.8344, 0.5008, 0.0146], ["N", 0.0053, 0.8344, 0.0135], ["N", 0.0017, 0.3341, 0.0148], ["Ga", 0.167, 0.667, 0.0538], ["Ga", 0.3321, 0.9969, 0.0547], ["Ga", 0.1643, 0.1657, 0.0553], ["Ga", 0.3346, 0.5021, 0.0539], ["Ga", 0.4992, 0.8325, 0.0545], ["Ga", 0.5022, 0.3361, 0.0547], ["Ga", 0.6676, 0.6678, 0.0543], ["Ga", 0.8332, 0.0, 0.0547], ["Ga", 0.6676, 0.1673, 0.0549], ["Ga", 0.8341, 0.5004, 0.0551], ["Ga", 0.0015, 0.8336, 0.0542], ["Ga", 0.9995, 0.3336, 0.0552], ["N", 0.0, 0.5, 0.0683], ["N", 0.1667, 0.8333, 0.0683], ["N", 0.0, 0.0, 0.0683], ["N", 0.1667, 0.3333, 0.0683], ["N", 0.3333, 0.6667, 0.0683], ["N", 0.3333, 0.1667, 0.0683], ["N", 0.5, 0.5, 0.0683], ["N", 0.6667, 0.8333, 0.0683], ["N", 0.5, 0.0, 0.0683], ["N", 0.6667, 0.3333, 0.0683], ["N", 0.8333, 0.6667, 0.0683], ["N", 0.8333, 0.1667, 0.0683], ["Ga", 0.0, 0.5, 0.1095], ["Ga", 0.1667, 0.8333, 0.1095], ["Ga", 0.0, 0.0, 0.1095], ["Ga", 0.1667, 0.3333, 0.1095], ["Ga", 0.3333, 0.6667, 0.1095], ["Ga", 0.3333, 0.1667, 0.1095], ["Ga", 0.5, 0.5, 0.1095], ["Ga", 0.6667, 0.8333, 0.1095], ["Ga", 0.5, 0.0, 0.1095], ["Ga", 0.6667, 0.3333, 0.1095], ["Ga", 0.8333, 0.6667, 0.1095], ["Ga", 0.8333, 0.1667, 0.1095], ["N", 0.1667, 0.6667, 0.123], ["N", 0.3333, 1.0, 0.123], ["N", 0.1667, 0.1667, 0.123], ["N", 0.3333, 0.5, 0.123], ["N", 0.5, 0.8333, 0.123], ["N", 0.5, 0.3333, 0.123], ["N", 0.6667, 0.6667, 0.123], ["N", 0.8333, 1.0, 0.123], ["N", 0.6667, 0.1667, 0.123], ["N", 0.8333, 0.5, 0.123], ["N", 0.0, 0.8333, 0.123], ["N", 1.0, 0.3333, 0.123], ["Ga", 0.1667, 0.6667, 0.1643], ["Ga", 0.3333, 1.0, 0.1643], ["Ga", 0.1667, 0.1667, 0.1643], ["Ga", 0.3333, 0.5, 0.1643], ["Ga", 0.5, 0.8333, 0.1643], ["Ga", 0.5, 0.3333, 0.1643], ["Ga", 0.6667, 0.6667, 0.1643], ["Ga", 0.8333, 1.0, 0.1643], ["Ga", 0.6667, 0.1667, 0.1643], ["Ga", 0.8333, 0.5, 0.1643], ["Ga", 0.0, 0.8333, 0.1643], ["Ga", 1.0, 0.3333, 0.1643], ["N", 0.0, 0.5, 0.1778], ["N", 0.1667, 0.8333, 0.1778], ["N", 0.0, 0.0, 0.1778], ["N", 0.1667, 0.3333, 0.1778], ["N", 0.3333, 0.6667, 0.1778], ["N", 0.3333, 0.1667, 0.1778], ["N", 0.5, 0.5, 0.1778], ["N", 0.6667, 0.8333, 0.1778], ["N", 0.5, 0.0, 0.1778], ["N", 0.6667, 0.3333, 0.1778], ["N", 0.8333, 0.6667, 0.1778], ["N", 0.8333, 0.1667, 0.1778], ["Ga", 0.0, 0.5, 0.2191], ["Ga", 0.1667, 0.8333, 0.2191], ["Ga", 0.0, 0.0, 0.2191], ["Ga", 0.1667, 0.3333, 0.2191], ["Ga", 0.3333, 0.6667, 0.2191], ["Ga", 0.3333, 0.1667, 0.2191], ["Ga", 0.5, 0.5, 0.2191], ["Ga", 0.6667, 0.8333, 0.2191], ["Ga", 0.5, 0.0, 0.2191], ["Ga", 0.6667, 0.3333, 0.2191], ["Ga", 0.8333, 0.6667, 0.2191], ["Ga", 0.8333, 0.1667, 0.2191], ["N", 0.1667, 0.6667, 0.2326], ["N", 0.3333, 1.0, 0.2326], ["N", 0.1667, 0.1667, 0.2326], ["N", 0.3333, 0.5, 0.2326], ["N", 0.5, 0.8333, 0.2326], ["N", 0.5, 0.3333, 0.2326], ["N", 0.6667, 0.6667, 0.2326], ["N", 0.8333, 1.0, 0.2326], ["N", 0.6667, 0.1667, 0.2326], ["N", 0.8333, 0.5, 0.2326], ["N", 0.0, 0.8333, 0.2326], ["N", 1.0, 0.3333, 0.2326], ["H", 0.3333, 1.0, 0.2541], ["H", 0.1667, 0.1667, 0.2541], ["H", 0.3333, 0.5, 0.2541], ["H", 0.5, 0.8333, 0.2541], ["H", 0.6667, 0.6667, 0.2541], ["H", 0.6667, 0.1667, 0.2541], ["H", 0.8333, 0.5, 0.2541], ["H", 0.0, 0.8333, 0.2541], ["H", 1.0, 0.3333, 0.2541], ["O", 0.0131, 0.8079, 0.6738], ["O", 0.6958, 0.3457, 0.9615], ["O", 0.9896, 0.6608, 0.7797], ["Nb", 0.391, 0.4508, 0.8056], ["Mg", 0.6833, 0.5729, 0.8418], ["Nb", 0.1958, 0.6805, 0.9255], ["O", 0.9678, 0.368, 0.8541], ["O", 0.5067, 0.7851, 0.6794], ["Nb", 0.3103, 0.0095, 0.707], ["O", 0.31, 0.9118, 0.6757], ["O", 0.5967, 0.7938, 0.7344], ["O", 0.8212, 0.7024, 0.8103], ["Mg", 0.1277, 0.3622, 0.8424], ["Mg", 0.8767, 0.7829, 0.7034], ["O", 0.1681, 0.2383, 0.8672], ["O", 0.5046, 0.8488, 0.8543], ["O", 0.5356, 0.0128, 0.632], ["Nb", 0.9325, 0.9078, 0.8128], ["O", 0.5264, 0.476, 0.7199], ["O", 0.1484, 0.3175, 0.9638], ["O", 0.7931, 0.9512, 0.8064], ["O", 0.6546, 0.4831, 0.7732], ["O", 0.0413, 0.516, 0.7299], ["O", 0.6851, 0.6943, 0.6856], ["Mg", 0.8498, 0.4497, 0.7125], ["O", 0.8225, 0.3559, 0.6746], ["O", 0.6981, 0.5056, 0.9162], ["Mg", 0.0027, 0.6576, 0.6481], ["Mg", 0.7403, 0.9372, 0.7644], ["Mg", 0.6473, 0.1258, 0.7204], ["O", 0.4909, 0.4786, 0.6326], ["O", 0.6864, 0.8241, 0.6322], ["O", 0.3446, 0.6315, 0.7285], ["Nb", 0.8386, 0.5056, 0.9383], ["O", 0.3345, 0.6991, 0.9582], ["O", 0.8455, 0.176, 0.9618], ["Mg", 0.9987, 0.8367, 0.9384], ["Nb", 0.8185, 0.3562, 0.8724], ["Mg", 0.8275, 0.9812, 0.9388], ["O", 0.192, 0.3344, 0.8046], ["O", 0.0074, 0.6417, 0.9166], ["O", 0.8383, 0.3431, 0.9152], ["Nb", 0.8159, 0.6532, 0.7694], ["Nb", 0.5086, 0.8787, 0.9382], ["Mg", 0.7146, 0.907, 0.6698], ["O", 0.8882, 0.9676, 0.6962], ["O", 0.8337, 0.6423, 0.6298], ["O", 0.4588, 0.9612, 0.7284], ["O", 0.0754, 0.0073, 0.789], ["O", 0.5197, 0.1826, 0.6793], ["O", 0.0555, 0.964, 0.9056], ["O", 0.0287, 0.2957, 0.6906], ["O", 0.3858, 0.3331, 0.7734], ["Nb", 0.6576, 0.1779, 0.6563], ["Nb", 0.0162, 0.0644, 0.8813], ["O", 0.6433, 0.8548, 0.9624], ["O", 0.5546, 0.8963, 0.7815], ["Nb", 0.6074, 0.6182, 0.924], ["O", 0.3883, 0.1661, 0.7336], ["O", 0.0862, 0.1744, 0.7389], ["O", 0.7051, 0.0772, 0.6831], ["O", 0.5249, 0.0293, 0.9628], ["Nb", 0.9968, 0.3805, 0.6533], ["Nb", 0.0205, 0.3173, 0.9392], ["O", 0.528, 0.5397, 0.959], ["Mg", 0.5879, 0.8123, 0.8186], ["Nb", 0.9481, 0.1361, 0.7145], ["Nb", 0.0951, 0.6852, 0.7477], ["Mg", 0.4697, 0.2943, 0.649], ["O", 0.8345, 0.0112, 0.8734], ["O", 0.9844, 0.1682, 0.9159], ["O", 0.6054, 0.6938, 0.8499], ["O", 0.0989, 0.5501, 0.6728], ["O", 0.7749, 0.7796, 0.923], ["Nb", 0.4412, 0.6736, 0.8718], ["Nb", 0.4444, 0.8113, 0.7506], ["O", 0.3245, 0.5122, 0.8466], ["O", 0.4772, 0.5174, 0.8931], ["O", 0.8551, 0.6468, 0.963], ["O", 0.2579, 0.7359, 0.7674], ["Mg", 0.1808, 0.4943, 0.7054], ["O", 0.986, 0.4748, 0.9619], ["O", 0.9665, 0.9652, 0.9621], ["O", 0.8002, 0.1056, 0.739], ["O", 0.1433, 0.4827, 0.9215], ["O", 0.6748, 0.3145, 0.7318], ["O", 0.6336, 0.3037, 0.6296], ["O", 0.2122, 0.0797, 0.6867], ["O", 0.1624, 0.8591, 0.7278], ["Mg", 0.6592, 0.0093, 0.875], ["O", 0.7779, 0.485, 0.8587], ["O", 0.6719, 0.1854, 0.8656], ["O", 0.354, 0.8679, 0.9193], ["O", 0.1623, 0.8292, 0.6285], ["O", 0.0206, 0.995, 0.6309], ["Mg", 0.3995, 0.8329, 0.6522], ["O", 0.0175, 0.9575, 0.847], ["Nb", 0.1427, 0.9649, 0.6518], ["Mg", 0.3313, 0.5072, 0.6442], ["Mg", 0.1798, 0.1962, 0.7746], ["O", 0.2734, 0.6669, 0.889], ["O", 0.8364, 0.2089, 0.6317], ["Mg", 0.6904, 0.1846, 0.9416], ["O", 0.6591, 0.0224, 0.9174], ["O", 0.8805, 0.635, 0.73], ["O", 0.4774, 0.6309, 0.794], ["O", 0.1497, 0.8051, 0.9575], ["O", 0.1405, 0.3579, 0.6318], ["O", 0.4881, 0.4085, 0.8325], ["O", 0.3397, 0.6716, 0.629], ["Mg", 0.6784, 0.6515, 0.6446], ["Mg", 0.3684, 0.3691, 0.8671], ["O", 0.524, 0.7436, 0.911], ["Nb", 0.5271, 0.3503, 0.7436], ["Nb", 0.5027, 0.6491, 0.7026], ["O", 0.3095, 0.1355, 0.6314], ["O", 0.3451, 0.5007, 0.6846], ["O", 0.8251, 0.8159, 0.7587], ["O", 0.9853, 0.4985, 0.6256]]}, "definitions": "The barrier for holes is the channel's valence edge less the insulator's, and that for electrons is the insulator's conduction edge less the channel's. By our own rule, the glass's valence edge passes over one filled level for every 20 anions, which in oxides usually puts it 0.2 to 0.7 eV under the highest, and with nitrogen can put it further. Its conduction edge passes over up to as many empty levels that are spread over fewer than ten atoms.", "run_times": ["r²SCAN and HSE06 on the channel's crystal (4 atoms): 11 s on 16 vCPUs (Intel Xeon).", "melt, quench and vibrations of the glass with PET-MAD, 6 runs (110 atoms): 2,274 to 3,875 s each on 4 vCPUs (AMD EPYC).", "r²SCAN relaxation of the glass in the DFT code, 6 runs (110 atoms): 249 to 923 s each on 16 vCPUs (AMD EPYC, Intel Xeon).", "levels of the glass in the DFT code, once with HSE06 and twice with dielectric-dependent PBE0, 6 runs (110 atoms): 264 to 522 s each on 16 vCPUs (AMD EPYC, Intel Xeon).", "melt and quench of the insulator on the channel with PET-MAD, 10 runs (287 atoms): 657 to 1,606 s each on 16 vCPUs (AMD EPYC, Intel Xeon).", "r²SCAN relaxation of the stack in the DFT code, 10 runs (377 atoms): 458 to 777 s each on 16 vCPUs (AMD EPYC, Intel Xeon)."]}